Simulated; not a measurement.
{"formula": "MgBeSn2P4", "space_group": "I-4", "property": "point defect", "of": {"defect": "Li on Be's site"}, "method": {"name": "r²SCAN supercell at one k-point, searched from several starting structures in PBEsol, corrected for its size, and set against HSE06's band edges", "program": "VASP 6.6.1, with our DFT code for the band edges and the permittivity, and pydefect 0.10.1 for the correction", "known_error": "Twenty-four acceptors' levels were 0.26 eV from measured ones on average, and mostly too deep; formation energies were 0.5 eV off for Schottky and Frenkel pairs, nearly all in halides, and a like calculation of neutral oxygen vacancies was 0.8 eV off."}, "notes": ["Charges from +1 to −1 were calculated, in a supercell of 48 atoms whose images lie 10.5 Å apart. There, at one mean-value k-point, away from Γ, VASP relaxed eight defect structures with PBEsol, and then, with r²SCAN, the best at each charge that the defect held. A relaxation stops, often at its first step in the second functional, once it is predicted to gain under 4 meV more in the first or 8 meV in the second, and that gain is counted. One that runs out of steps may have up to 50 meV left. The size correction (after Kumagai and Oba) uses a static permittivity of 11.4 to 11.7 by axis.", "Only the nearest neighbours are listed, so longer bonds may be left out.", "The remaining notes are on the crystal's structure and ground state.", "The gap in r²SCAN is typically 20 to 30% too narrow, by our tests."], "caution": "Some of these results are doubtful; see the notes after them.", "structure": {"cell": {"a": 5.613, "c": 11.34}, "sites": [["Mg", "2a", 0, 0, 0], ["Be", "2c", 0, 0.5, 0.25], ["Sn", "2b", 0, 0, 0.5], ["Sn", "2d", 0, 0.5, 0.75], ["P", "8g", 0.2251, 0.2739, 0.1346]], "relaxed_in": "r²SCAN", "starting_structure": "a calculated one from the Open Quantum Materials Database"}, "values": {"host_band_gap_eV": 1.88, "stable_charges": [0, -1], "transition_levels": [{"charges": "0/-1", "above_valence_band_eV": 0.05, "below_conduction_band_eV": 1.82, "kind": "shallow acceptor"}], "formation_energy_with_fermi_level_at_valence_band_top_eV": {"0": 1.54, "-1": 1.6}, "formation_energy_with_fermi_level_in_mid_gap_eV": 0.66, "growth_for_these_energies": {"favours_the_defect": "most", "chemical_potentials_from_elements_at_0_K_eV": {"Li": -1.21, "Be": -0.87}, "in_equilibrium_with": ["the phases into which the crystal would decompose, in its place", "elemental Sn", "solid BeP₂ from the Materials Project", "solid MgSnP₂ from the Materials Project", "solid MgP₄ from the Materials Project", "solid LiMgP from the Materials Project"]}}, "ground_state": {"method": "r²SCAN", "program": "our DFT code", "energy_above_hull_meV_per_atom": 30, "magnetic_order": "none"}, "notes_on_the_results": {"notes": ["Aligned by the mean electrostatic potential, HSE06's valence-band top lies 0.28 eV below r²SCAN's, and its conduction-band bottom 0.14 eV above r²SCAN's, whose gap is 1.46 eV with the supercell's settings. These values leave out spin–orbit coupling, which narrows the ground state's gap by 0.02 eV. Unless it is said below, a deep level stays put while those edges move, so its depth changes by that edge's shift.", "The level (0/−1) is shallow: no deeper state of its hole was found by a search that began in PBEsol, and a hydrogen-like model with a calculated band mass of 0.52 free-electron masses binds it by roughly 0.054 eV.", "At a charge of −1, it has 4 P at 2.39 Å, where Be had 4 P at 2.22 Å.", "These energies put the crystal 30 meV per atom above its competing phases of other formulas, which is within the functional's error, so it is taken as level with them, which narrows the chemical potentials' range or fixes them.", "With the Fermi level at the valence-band top, the formation energy is 1.97 eV at a charge of +1. By these runs that charge is never stable, and in a larger cell the defect may not keep it.", "With the Fermi level less than 0.28 eV below the conduction-band bottom its energy is below zero, so it would form until it had pushed the Fermi level back."]}, "run_times": {"this_property": ["Our DFT code, r²SCAN single point (8 atoms, 4×4×4 k-mesh): 4 s on 4 vCPUs (AMD EPYC).", "Our DFT code, HSE06 single point with band energies (8 atoms, 75 k-points, bands at 3 k-points): 85 s on 16 vCPUs (Intel Xeon).", "Our DFT code, r²SCAN single point with band energies (8 atoms, 5×5×5 k-mesh, bands at 4 k-points): 6 s on 4 vCPUs (Intel Xeon 6975P-C).", "Our DFT code, r²SCAN DFPT Γ-point phonons, permittivity and Born charges with their ground state (8 atoms, 75 k-points, further k-points of its own for the field's response): 62 s on 4 vCPUs (Intel Xeon Platinum 8488C).", "pydefect, finite-size charge corrections, 8 runs: 2 to 3 s each on 4 vCPUs, summing to 20 s.", "Its runs, timed or not, include those on the perfect crystal, and any on an element, but not those behind its hull of competing phases."]}}